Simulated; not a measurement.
{"formula": "Nb3Ga", "space_group": "Pm-3n", "property": "surface energy and work function", "of": {"face": "(1 0 0)", "terminations": ["Nb2Ga, with Nb at 1.29 Å beneath it as cut", "Nb, with Nb2Ga at 1.29 Å beneath it as cut"]}, "method": {"name": "r²SCAN on a slab", "program": "dft", "known_error": "In our r²SCAN tests, work functions were 0.2 eV too low on average and up to 0.7 (37 faces of 16 crystals), and five elements' mean surface energies within 21% of measurement; compounds' are untested."}, "notes": ["The surface stress is rough: in our test on one face of a metal, it went from 0.8 to 1.9 N/m with the mesh and the thickness.", "The cut breaks 33.8 Nb–Nb (2.58 to 3.16 Å) and 22.5 Nb–Ga (2.89 Å) bonds per nm², for the two new faces together.", "The slab's two sides differ, so its energy and stress are their means, and any pair of numbers is in the order of the terminations.", "The slab is bare and stoichiometric. A learned potential (PET-OMat) chose its cut and starting positions, from which r²SCAN relaxed it, with its middle held. A reconstruction may have been missed, and no other thickness was tried."], "values": {"mean_surface_energy_J_per_m2": 2.16, "work_function_eV": [4.14, 3.68], "mean_tensile_surface_stress_averaged_over_directions_N_per_m": 2.5, "outer_atoms_move_out_from_slab_middle_A": [{"Nb": -0.17, "Ga": -0.07}, {"Nb": -0.1}]}, "structure": {"cell": {"a": 5.164}, "sites": [["Nb", "6c", 0.25, 0, 0.5], ["Ga", "2a", 0, 0, 0]], "relaxed_in": "r²SCAN", "starting_structure": "a measured one from the Crystallography Open Database", "slab": {"atoms": 24, "thickness_A": 15.5, "surface_cell": {"a": 5.16, "b": 5.16, "gamma": 90.0}}}, "ground_state": {"method": "r²SCAN", "program": "dft", "energy_above_hull_meV_per_atom": 45, "magnetic_order": "none"}, "notes_on_the_results": {"notes": ["Another cut of this face gives 2.16 J/m², as the mean of its two sides.", "Another cut of this face gives 2.16 J/m²."]}, "run_times": {"this_property": ["The learned potential PET-OMat, first guess at the structure, which DFT may not use (8 atoms): 10 s on 4 vCPUs (AMD EPYC).", "The learned potential PET-OMat, screening and relaxations of candidate slabs, 3 runs (at most 112 atoms): from 51 s (1 face) to 98 s (8 faces) on 16 vCPUs, summing to 3.5 min.", "r²SCAN relaxation in a fixed cell, 7 runs (cell with vacuum): from 28 s (24 atoms, 35 k-points, 6 steps) to 2.2 min (48 atoms, 21 k-points, 6 steps) on 16 vCPUs (AMD EPYC), summing to 7.0 min.", "r²SCAN single point, 10 runs: from 16 s (16 atoms, 832 k-points) to 2.2 min (48 atoms, 44 k-points, cell with vacuum) on 16 vCPUs (AMD EPYC), summing to 9.3 min.", "r²SCAN single point, 3 runs (8 atoms): from 14 s (1,573 k-points) to 66 s (1,736 k-points) on 4 vCPUs (AMD EPYC), summing to 2.2 min.", "Together these used 5.4 vCPU-hours.", "These runs were for 7 cuts of its faces together."]}}